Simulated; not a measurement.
{"formula": "KTlTe5", "space_group": "Cm", "property": "optical response and colour of a metal", "method": {"name": "r²SCAN+rVV10", "program": "dft", "known_error": "In our tests on 21 metals, its reflectance near 633 nm missed the measured one by 4 percentage points in the median, but by 19 to 28 in copper, TiN and AuAl₂, and in an earlier test by 38 in VN."}, "notes": ["The spectrum is that of independent particles, without local fields or spin–orbit coupling. The free electrons' damping isn't calculated, but taken as 0.1 eV. The transitions between bands are smeared by 0.1 eV, and their lifetimes, which would smooth peaks and dips, are left out.", "A reflectance is a flat surface's at normal incidence, and the colour is that of its mirror reflection in daylight. They and ε are means over polarisations. The film is free-standing and has that mean ε, and the sunlight is AM1.5G. The sphere is far smaller than the wavelength, and a value for a range is a mean over photon energy."], "caution": "Some of these results are doubtful; see the notes after them.", "values": {"unscreened_plasma_energy_of_free_electrons_eV": null, "polarisation_of_plasmon_and_onset": "none, as they are those of the mean ε", "lowest_plasmon_eV": null, "interband_onset_eV": 0.49, "reflectance_percent": {"450 nm": 50, "550 nm": 48, "633 nm": 49, "650 nm": 50}, "permittivity_at_633_nm": {"ε1": 9.7, "ε2": 22}, "interband_ε2": {"0.5 eV": 1.2, "0.75 eV": 16, "1 eV": 17, "1.25 eV": 12, "1.5 eV": 13, "2 eV": 22, "3 eV": 11, "5 eV": 4.6}, "colour_CIELAB": {"L*": 75, "a*": -1, "b*": -1, "C*": 1}, "sunlight_absorbed_by_an_opaque_piece_percent": 52, "daylight_through_a_10_nm_film_percent": 22, "width_of_hyperbolic_range_eV": 0.0, "absorption_of_a_small_sphere_in_water_um2_per_um3": {"400 to 700 nm": 15, "700 to 1350 nm": 3.0}, "mean_interband_ε2_from_800_to_2500_nm": 13}, "structure": {"cell": {"a": 11.158, "b": 8.833, "c": 5.655, "beta": 115.95}, "sites": [["K", "2a", 0, 0, 0], ["Tl", "2a", 0.3788, 0, 0.7079], ["Te", "2a", 0.6837, 0, 0.3367], ["Te", "4b", 0.0825, 0.2528, 0.5793], ["Te", "4b", 0.278, 0.2474, 0.1028]], "relaxed_in": "r²SCAN+rVV10", "starting_structure": "a guess, made by putting other elements into another crystal's structure, and relaxing or resizing it with learned potentials"}, "ground_state": {"method": "r²SCAN+rVV10", "program": "dft", "energy_above_hull_meV_per_atom": 6, "magnetic_order": "none"}, "notes_on_the_results": {"notes": ["In this method it is a semimetal, whose few free carriers depend on how the Fermi level is smeared. Their plasma energy comes out about 0.1 eV (0.2 at 55° from a, 0.1 along b and 0.1 at 29° from c), which is too rough to count as a value, and the plasmon gets none either.", "Up to 8 eV, the mean ε₂ of the transitions between bands has local peaks of 16 at 0.9 eV, 22 at 2.0 eV and 4.6 at 7.3 eV. It first reaches 1 at 0.49 eV.", "At 633 nm, by axis, ε is 2.4 + 13i at 45° from a, 9.2 + 23i along b and 18 + 31i at 20° from c. Depending on the polarisation, the reflectance runs from 40 to 57%, a contrast of 17 points.", "The absorption of a small sphere of it in water has no strong, clear peak between 0.5 and 5 eV, but rises to 89 μm² per μm³ by 5 eV. The sphere's plasmon needs ε₁ near −3.5 and a small ε₂.", "From 5.67 eV to 7.33 eV, ε₁ is negative for one polarisation and positive for another, and that is the widest of several such stretches. But to count as hyperbolic it has to be larger in size than ε₂ in both, and no such range is 0.05 eV wide. Within that stretch it comes nearest at 6.00 eV, where ε is −1.2 + 3.5i at 37° from c and 0.94 + 3.5i at 11° from a.", "The remaining notes are on the crystal's structure and ground state.", "The ground state's bands, in r²SCAN+rVV10, touch or overlap only slightly, and that functional can close a real gap."]}, "run_times": {"this_property": ["r²SCAN+rVV10 single point with independent-particle optics (7 atoms, 120 k-points, 60-point k-mesh for the optics, 118 bands, k·p interpolation between the k-points): 1.8 min on 4 vCPUs (Intel Xeon)."]}}